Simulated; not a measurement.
{"formula": "Ta3FeRu2", "space_group": "Cmmm", "property": "plasma frequency and Fermi velocity", "method": {"name": "r²SCAN", "program": "The DFT code and BoltzTraP2 26.3.1", "known_error": "In our tests on 28 metals, its plasma frequencies missed the measured ones by 13% in the median and were mostly too high, most of all in the magnets Fe and FeSn, at 1.7 and 2.6 times the measured."}, "notes": ["BoltzTraP2 interpolated the bands from 360 irreducible k-points. The sums over the Fermi surface are at 300 K, without spin–orbit coupling. The plasma frequency is Drude's, unscreened. All electrons are taken to have one mean free path λ, which isn't calculated. Correlations that make electrons heavier are left out.", "These are the figures of the magnetic order that is given, and can change much with that order.", "The remaining notes are on the crystal's structure and ground state.", "r²SCAN puts the magnetic metals Cr, Fe and Co too low in energy beside many of their compounds, so one that has been made can seem unstable, most of all where that element is among its competing phases.", "r²SCAN can give a metal moments that are too large, or that the real one lacks, and can choose the wrong order."], "caution": "The crystal's structure or ground state is in some doubt; see the notes after the results.", "structure": {"cell": {"a": 4.45, "b": 13.373, "c": 3.097}, "sites": [["Ta", "2a", 0, 0, 0], ["Ta", "4i", 0, 0.3394, 0], ["Fe", "2c", 0.5, 0, 0.5], ["Ru", "4j", 0, 0.1694, 0.5]], "relaxed_in": "r²SCAN", "starting_structure": "a calculated one, made by putting other elements into a structure from the Materials Project or the Crystallography Open Database and relaxing it with the learned potential PET-OMat"}, "values": {"plasma_frequency_eV": 4.22, "rms_fermi_velocity_1e5_m_per_s": 4.76, "resistivity_times_mean_free_path_1e-16_ohm_m2": 14.2, "lowest_plasma_frequency_eV": 3.2, "highest_plasma_frequency_eV": 4.72, "resistivity_times_mean_free_path_along_best_axis_1e-16_ohm_m2": 11.7, "resistivity_times_mean_free_path_along_worst_axis_1e-16_ohm_m2": 23.7, "spin_polarisation_of_current_percent": 12}, "ground_state": {"method": "r²SCAN", "program": "dft", "energy_above_hull_meV_per_atom": 20, "magnetic_order": "ferromagnetic", "kind_of_order_is_decided_in_this_method": false}, "notes_on_the_results": {"notes": ["The plasma frequency is 4.72 eV along c, 4.58 along a and 3.20 along b, with a root mean square of 4.22.", "The resistivity times λ is 11.7 × 10⁻¹⁶ Ω m² along a, 11.9 along c and 23.7 along b, with a harmonic mean of 14.2.", "The mean plasma frequency is 3.16 eV for the majority spin and 2.81 eV for the minority spin, which add in squares. In these sums the two spins have 0.30 and 0.17 states per eV and atom, with root-mean-square velocities of 4.44 and 5.29 × 10⁵ m/s. With one relaxation time, the current's spin polarisation is 12%, in favour of the majority spin.", "The remaining notes are on the crystal's structure and ground state.", "The magnetic order is undecided, since the lowest states are too close to rank with confidence."]}, "run_times": {"this_property": ["r²SCAN single point with band energies, 3 runs (6 atoms, 1,080 k-points, spin-polarised): from 13 s (bands at 149 k-points) to 19 s (bands at 320 k-points) on 16 vCPUs (AMD EPYC), summing to 45 s.", "BoltzTraP2, band interpolation and Boltzmann transport, 2 runs (6 atoms): 10 s (17 bands, 149 irreducible k-points) and 11 s (16 bands, 360 irreducible k-points) on 4 vCPUs (AMD EPYC).", "Together these used 13 vCPU-minutes."]}}